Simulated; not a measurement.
{"formula": "ScRhAl", "space_group": "Imma", "property": "orbital make-up of the electronic states", "method": {"name": "r²SCAN, with Löwdin's projections of the states", "program": "our DFT code", "known_error": "In our tests on 61 crystals, our DFT code and VASP agreed within 0.05 eV on a centre and 1 point on a share nine times in ten, but another choice of orbitals often changes a share by 10 to 60% of itself, and typically moves a centre by 0.1 eV, or by 0.3 for an early metal's d and 0.7 for a metal's p."}, "notes": ["Our DFT code projects the states on free atoms' orbitals, made orthogonal by Löwdin's method, and our own script averages over energy, so counts and shares are approximate.", "A shell's centre is the mean energy of the middle 80% of its filled states, over all its element's atoms, and its marks are the means around their 10% and 90% points. Its count includes its share of the bonds, so a formally empty shell has one too.", "Energies are from the Fermi level, and states are counted down to −12 eV, or −17 for Sc 3d and Al 3p. A shell may have gaps between its marks, so its centre is a mean and needn't be a level. Weight in a distant band can pull a mark far out, and the centre too.", "Densities of states are of both spins, and are converged to about 5%, except beside narrow peaks and in dips. Those at the Fermi level are averaged over about 0.1 eV, so beside a steep edge they take in its tail.", "The rest of the states lies in shells that aren't named, such as most elements' outer s, or in no orbital, as between the atoms. Most metals' empty p shells aren't projected on, so their neighbours' counts and shares take in part of that weight.", "The d shell of Sc is wide enough to take in part of the neighbours' states, so its weight in the filled states and at the Fermi level can be too high."], "values": {"filled_shells": {"Sc 3d": {"electrons_per_atom": 1.7, "centre_eV": -2.04, "lower_mark_eV": -4.7, "upper_mark_eV": -0.3}, "Rh 4d": {"electrons_per_atom": 8.4, "centre_eV": -2.78, "lower_mark_eV": -4.4, "upper_mark_eV": -1.1}, "Al 3p": {"electrons_per_atom": 2.4, "centre_eV": -3.15, "lower_mark_eV": -6.2, "upper_mark_eV": -0.6}}, "states_at_the_fermi_level_per_eV_per_atom": 0.63, "mean_states_per_eV_per_atom_in_ranges_from_the_fermi_level": {"−1.5 to 0 eV": 0.69, "−0.3 to 0 eV": 0.58, "0 to 0.3 eV": 0.68, "0 to 1.5 eV": 0.78}, "shares_at_the_fermi_level_percent": {"Sc 3d": 42, "Rh 4d": 24, "Al 3p": 22, "the rest": 12}, "states_at_the_fermi_level_per_eV_per_atom_of_its_element": {"Sc 3d": 0.79, "Rh 4d": 0.46, "Al 3p": 0.41}}, "structure": {"cell": {"a": 5.222, "b": 5.501, "c": 6.905}, "sites": [["Sc", "4e", 0, 0.25, 0.6356], ["Rh", "4a", 0, 0, 0], ["Al", "4c", 0.25, 0.25, 0.25]], "relaxed_in": "r²SCAN", "starting_structure": "a calculated one from the Alexandria database"}, "ground_state": {"method": "r²SCAN", "program": "our DFT code", "energy_above_hull_meV_per_atom": 72, "magnetic_order": "none"}, "notes_on_the_results": {"notes": ["Within 1.5 eV of the Fermi level the density of states, per eV and atom and averaged over about 0.1 eV, is highest (1.01) at +1.15 eV. Within 1.5 eV of the Fermi level it is lowest (0.50) at −0.65 eV.", "The remaining notes are on the crystal's structure and ground state.", "Another structure of this formula, one from Alexandria in space group Pnma, lies 39 meV per atom below the crystal."]}, "run_times": {"this_property": ["Our DFT code, r²SCAN single point with density of states (6 atoms, 9×9×9 k-mesh, 17×17×17 k-mesh for the density of states): 27 s on 16 vCPUs (Intel Xeon)."]}}